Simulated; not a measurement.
{"formula": "SrSc2(SeO3)4", "space_group": "P-1", "property": "point defect", "of": {"defect": "Sc on Sr's site"}, "method": {"name": "r²SCAN supercell at one k-point, searched from several starting structures in PBEsol, relaxed in VASP, given its energies by single points in our DFT code, corrected for its size, and set against HSE06's band edges", "program": "VASP 6.6.1 for the supercells' structures, with our DFT code for their energies, our DFT code for the band edges and the permittivity, and pydefect 0.10.1 for the correction", "known_error": "This sort of defect wasn't checked systematically, but donors' levels deeper than 0.1 eV were 0.4 eV from measured ones on average, and anion vacancies' 0.6 eV; formation energies were 0.5 eV off for Schottky and Frenkel pairs, nearly all in halides, and a like calculation of neutral oxygen vacancies was 0.8 eV off. All those tests but the oxygen vacancies' had VASP's energies for the supercells, and not our DFT code's. The cells weren't relaxed again in our DFT code, which would usually change the energies only slightly. A capture's relaxation and emission peak are more sensitive to that."}, "notes": ["Charges from +1 to −1 were calculated, in a supercell of 76 atoms whose images lie 10.6 Å apart. There, at one mean-value k-point, away from Γ, VASP relaxed eleven defect structures with PBEsol, and then, with r²SCAN, the best at each charge that the defect held. A relaxation stops, often at its first step in the second functional, once it is predicted to gain under 4 meV more in the first or 8 meV in the second, and that gain is counted. One that runs out of steps may have up to 50 meV left. The size correction (after Kumagai and Oba) uses a static permittivity of 9 to 46 by axis.", "Where Sc has a partly filled d or f shell, its levels are less sure, since r²SCAN misplaces such a shell.", "The remaining notes are on the crystal's structure and ground state.", "The gap in r²SCAN is typically 20 to 30% too narrow, by our tests."], "caution": "Some of these results are doubtful; see the notes after them.", "structure": {"cell": {"a": 5.323, "b": 7.026, "c": 7.769, "alpha": 85.86, "beta": 89.14, "gamma": 84.6}, "sites": [["Sr", "1a", 0, 0, 0], ["Sc", "1b", 0, 0, 0.5], ["Sc", "1e", 0.5, 0.5, 0], ["Se", "2i", 0.0111, 0.5472, 0.7337], ["Se", "2i", 0.478, 0.1924, 0.6921], ["O", "2i", 0.023, 0.7098, 0.5642], ["O", "2i", 0.1489, 0.6528, 0.8983], ["O", "2i", 0.2365, 0.9385, 0.2835], ["O", "2i", 0.2837, 0.0168, 0.6795], ["O", "2i", 0.3016, 0.4285, 0.2198], ["O", "2i", 0.4161, 0.2388, 0.9029]], "relaxed_in": "r²SCAN", "starting_structure": "a guess, made by putting other elements into another crystal's structure, and relaxing or resizing it with learned potentials"}, "values": {"host_band_gap_eV": 5.63, "stable_charges": [1, -1], "transition_levels": [{"charges": "+1/-1", "above_valence_band_eV": 3.13, "below_conduction_band_eV": 2.5}], "formation_energy_with_fermi_level_at_valence_band_top_eV": {"+1": -0.51, "0": 2.94, "-1": 5.75}, "formation_energy_with_fermi_level_in_mid_gap_eV": 2.31, "growth_for_these_energies": {"favours_the_defect": "most", "chemical_potentials_from_elements_at_0_K_eV": {"Sc": -7.81, "Sr": -6.66}, "in_equilibrium_with": ["elemental Se", "solid Sc₂(SeO₃)₃ from the Materials Project", "solid Sr₃Sc₂(SeO₃)₆ (structure by analogy)", "solid Sc₂O₂(SeO₃) from OQMD"]}, "opposite_growth": {"chemical_potentials_from_elements_at_0_K_eV": {"Sc": -8.61, "Sr": -7.2}, "in_equilibrium_with": ["O₂ gas at 1000 K and 1 bar", "elemental Se", "solid Sc₂(SeO₃)₃ from the Materials Project", "solid Sr₃Sc₂(SeO₃)₆ (structure by analogy)"], "adds_to_formation_energy_eV": 0.27}, "capture_of_a_carrier": {"charge_before": 0, "captures": "electron", "zero_phonon_line_eV": 2.82, "relaxation_energy_eV": 1.25, "mean_phonon_energy_meV": 59, "huang_rhys_factor": null, "classical_barrier_to_nonradiative_capture_eV": 0.49, "emission_peak_if_radiative_eV": 1.57, "emission_width_at_300_K_eV": 0.71}}, "ground_state": {"method": "r²SCAN", "program": "our DFT code", "energy_above_hull_meV_per_atom": 2, "magnetic_order": "none"}, "notes_on_the_results": {"notes": ["Aligned by the mean electrostatic potential, HSE06's valence-band top lies 0.58 eV below r²SCAN's, and its conduction-band bottom 0.51 eV above r²SCAN's, whose gap is 4.54 eV with the supercell's settings. Unless it is said below, a deep level stays put while those edges move, so its depth changes by that edge's shift.", "The formation energies and levels are from single points in our DFT code with r²SCAN, at the same k-point, on the structures that VASP relaxed: the perfect cell's and the defect's at charges of +1, 0 and −1. The elements' energies are our DFT code's too, as the chemical potentials are. The structures, the spins, the orbitals that decide which states count and the relaxation that follows a capture are VASP's. So are r²SCAN's own gap and band edges above, and the energy by which the perfect crystal traps a carrier, which therefore compares only roughly with the energies here.", "The level (+1/−1) takes more than one electron at once (negative U), and there the charge 0 lies 0.32 eV higher.", "At a charge of +1, it has 6 O at 2.11 to 2.32 Å, where Sr had 8 O at 2.54 to 2.96 Å (of which 2 O are now 3.74 to 3.85 Å away), and lies 0.7 Å off the site, and 2 O atoms have moved 0.6 to 0.7 Å towards the defect's site. At a charge of −1, it has 5 O at 1.83 to 2.39 Å, where Sr had 8 O at 2.54 to 2.96 Å (of which 3 O are now 3.55 to 4.26 Å away), and lies 1.2 Å off the site, and one O atom has moved 1.1 Å towards the defect's site.", "These energies put the crystal 2 meV per atom above its competing phases of other formulas, which is within the functional's error, so it is taken as level with them, which narrows the chemical potentials' range or fixes them.", "At a charge of 0 the defect can capture an electron from the conduction-band bottom, which frees 2.82 eV. The atoms then move, by 6.9 amu^½ Å in mass-weighted distance, and give 1.25 eV to phonons, so the emission peaks at 1.57 eV. Of that relaxation, 0.39 eV is the correction for the cell's size, mostly for the ions' polarisation beyond it. The motion and its forces are only those within the cell. By the forces that set off that motion, the phonons' mean energy is 59 meV, and so the Huang–Rhys factor is 21. That makes the band 0.64 eV wide at half its height in the cold, and 0.71 eV at 300 K. The two states' parabolas cross 0.49 eV up, which is the classical barrier to capture without light. Any error in HSE06's gap passes into these energies. This capture is at the level (0/−1), 2.81 eV above the valence-band top and 2.82 eV below the conduction-band bottom. That isn't among the levels above, since the state at a charge of 0 misses being stable by 0.32 eV where it comes nearest. In that state, with one unpaired electron and 53% of the atoms' spin on one Se, it has 5 O at 1.88 to 2.42 Å, where Sr had 8 O at 2.54 to 2.96 Å (of which 3 O are now 3.54 to 4.27 Å away), and lies 1.1 Å off the site, and one O atom has moved 0.9 Å towards the defect's site. Stiff modes rule the phonons' mean energy, and far softer ones the atoms' motion, so that Huang–Rhys factor can't be trusted. The electron is taken from its band's edge, though by this method it first traps itself in this crystal, by 1.65 eV, which would lower the zero-phonon line by as much. In our tests in GaN, this method's emission peaks were 0.15 to 0.9 eV too low.", "O₂ is taken as no richer than at 1000 K and 1 bar, and all else is at 0 K. With the Fermi level less than 0.51 eV above the valence-band top its energy is below zero, so it would form until it had pushed the Fermi level back.", "Only the nearest neighbours are listed, so longer bonds may be left out. HSE06 often makes so wide a gap too narrow, by a few tenths of an eV or, in the widest, by over 2 eV, so levels may lie further from one edge or both than is given, and one just inside the true gap may be missed. The edges' error also passes into the formation energies of charged states, and of those with a shallow or localised carrier."]}, "run_times": {"this_property": ["Our DFT code, r²SCAN single point (19 atoms, 36 k-points): 10 s on 4 vCPUs (Intel Xeon).", "Our DFT code, HSE06 single point with band energies (19 atoms, 24 k-points, bands at 4 k-points): 1.9 min on 16 vCPUs (AMD EPYC).", "Our DFT code, r²SCAN single point with band energies (19 atoms, 64 k-points, bands at 4 k-points): 9 s on 16 vCPUs (AMD EPYC).", "Our DFT code, r²SCAN DFPT Γ-point phonons, permittivity and Born charges with their ground state (19 atoms, 36 k-points, further k-points of its own for the field's response): 46 s on 16 vCPUs (AMD EPYC).", "pydefect, finite-size charge corrections, 13 runs: 2 to 5 s each on 4 vCPUs, summing to 54 s.", "Our DFT code, r²SCAN single point, 4 runs (76 atoms, 1 k-point): from 19 s to 54 s (spin-polarised) on 4 vCPUs (Intel Xeon), summing to 2.2 min.", "Its runs, timed or not, include those on the perfect crystal, and any on an element, but not those behind its hull of competing phases."]}}